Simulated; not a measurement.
{"formula": "Zr2Pt5Si3", "space_group": "Cmc2_1", "property": "orbital make-up of the electronic states", "method": {"name": "r²SCAN, with Löwdin's projections of the states", "program": "our DFT code", "known_error": "In our tests on 61 crystals, our DFT code and VASP agreed within 0.05 eV on a centre and 1 point on a share nine times in ten, but another choice of orbitals often changes a share by 10 to 60% of itself, and typically moves a centre by 0.1 eV, or by 0.3 for an early metal's d and 0.7 for a metal's p."}, "notes": ["Our DFT code projects the states on free atoms' orbitals, made orthogonal by Löwdin's method, and our own script averages over energy, so counts and shares are approximate.", "A shell's centre is the mean energy of the middle 80% of its filled states, over all its element's atoms, and its marks are the means around their 10% and 90% points. Its count includes its share of the bonds, so a formally empty shell has one too.", "Energies are from the Fermi level, and states are counted down to −12 eV, or −17 for Zr 4d and Si 3p. A shell may have gaps between its marks, so its centre is a mean and needn't be a level. Weight in a distant band can pull a mark far out, and the centre too.", "Densities of states are of both spins, and are converged to about 5%, except beside narrow peaks and in dips. Those at the Fermi level are averaged over about 0.1 eV, so beside a steep edge they take in its tail.", "The rest of the states lies in shells that aren't named, such as most elements' outer s, or in no orbital, as between the atoms. Most metals' empty p shells aren't projected on, so their neighbours' counts and shares take in part of that weight.", "These states are calculated without spin–orbit coupling, which would split Pt 5d."], "structure": {"cell": {"a": 4.118, "b": 23.054, "c": 6.705}, "sites": [["Zr", "4a", 0, 0.0214, 0], ["Zr", "4a", 0, 0.3252, 0.0215], ["Pt", "4a", 0, 0.1078, 0.3138], ["Pt", "4a", 0, 0.1937, 0.8595], ["Pt", "4a", 0, 0.2258, 0.2748], ["Pt", "4a", 0, 0.3809, 0.5268], ["Pt", "4a", 0, 0.4503, 0.1928], ["Si", "4a", 0, 0.1041, 0.6795], ["Si", "4a", 0, 0.2768, 0.5822], ["Si", "4a", 0, 0.4495, 0.8087]], "relaxed_in": "r²SCAN", "starting_structure": "a calculated one from the Alexandria database"}, "values": {"filled_shells": {"Zr 4d": {"electrons_per_atom": 3.0, "centre_eV": -3.02, "lower_mark_eV": -7.3, "upper_mark_eV": -0.5}, "Pt 5d": {"electrons_per_atom": 8.9, "centre_eV": -4.28, "lower_mark_eV": -6.4, "upper_mark_eV": -2.0}, "Si 3p": {"electrons_per_atom": 3.0, "centre_eV": -4.61, "lower_mark_eV": -7.4, "upper_mark_eV": -0.9}}, "states_at_the_fermi_level_per_eV_per_atom": 0.36, "mean_states_per_eV_per_atom_in_ranges_from_the_fermi_level": {"−1.5 to 0 eV": 0.48, "−0.3 to 0 eV": 0.39, "0 to 0.3 eV": 0.33, "0 to 1.5 eV": 0.44}, "shares_at_the_fermi_level_percent": {"Zr 4d": 34, "Pt 5d": 32, "Si 3p": 20, "the rest": 15}, "states_at_the_fermi_level_per_eV_per_atom_of_its_element": {"Zr 4d": 0.61, "Pt 5d": 0.23, "Si 3p": 0.24}}, "ground_state": {"method": "r²SCAN", "program": "our DFT code", "energy_above_hull_meV_per_atom": 57, "magnetic_order": "none"}, "notes_on_the_results": {"notes": ["Within 1.5 eV of the Fermi level the density of states, per eV and atom and averaged over about 0.1 eV, is highest (0.64) at +1.20 eV. Within 1.5 eV of the Fermi level it is lowest (0.31) at +0.25 eV."]}, "run_times": {"this_property": ["Our DFT code, r²SCAN single point with density of states (20 atoms, 486 k-points, 2,560-point k-mesh for the density of states): 9.1 min on 16 vCPUs (Intel Xeon)."]}}